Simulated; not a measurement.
{"formula": "ZnBe2Se3", "space_group": "Cc", "property": "Seebeck coefficient against doping and temperature", "of": {"carriers": "holes"}, "method": {"name": "Boltzmann equation at a constant relaxation time, on HSE06's bands with spin–orbit coupling, as our own script fitted them to its levels and r²SCAN's", "program": "The DFT code and BoltzTraP2 26.3.1"}, "notes": ["BoltzTraP2 interpolated the bands from 537 k-points that symmetry leaves distinct, and misses further points near the edges by about 1 meV.", "Each mass is that of one parabolic band with as many holes and the same conductivity or Seebeck coefficient.", "The values without an axis are for grains of all orientations side by side. In so low a symmetry the axes are the conductivity's principal ones, which are found anew at each doping and temperature.", "While one sign of carrier conducts, the coefficient depends on how the relaxation time changes with energy, and not on its length. The second set of values has scattering in proportion to the density of states, which in doped crystals missed measurements by more, nearly always falling short, and sometimes had the wrong sign.", "Doping only moves the Fermi level in the static crystal's bands, which is crude at 10²¹ per cm³. Phonon drag and polarons are left out, and whether the crystal can be so doped or so heated isn't calculated.", "The remaining notes are on the crystal's structure and ground state.", "The gap in r²SCAN is typically 20 to 30% too narrow, by our tests."], "caution": "Some of these results are doubtful; see the notes after them.", "values": {"net_doping_per_cm3": [1e+18, 1e+19, 1e+20, 1e+21], "seebeck_coefficient_microvolt_per_K": {"300 K": [487, 295, 129, 44], "600 K": [596, 399, 213, 84], "900 K": [662, 464, 273, 119]}, "seebeck_coefficient_with_scattering_by_density_of_states_microvolt_per_K": {"300 K": [394, 211, 80, 17], "600 K": [514, 320, 144, 37], "900 K": [580, 383, 196, 59]}, "seebeck_coefficient_by_axis_microvolt_per_K": {"best conducting": {"300 K": [469, 279, 124, 43], "600 K": [588, 391, 209, 83], "900 K": [657, 459, 269, 117]}, "second": {"300 K": [497, 303, 131, 44], "600 K": [600, 403, 215, 86], "900 K": [665, 468, 276, 123]}, "third": {"300 K": [504, 309, 133, 44], "600 K": [602, 405, 216, 84], "900 K": [664, 467, 274, 117]}}, "conductivity_over_relaxation_time_1e18_per_ohm_m_s": {"300 K": [0.045, 0.45, 4.3, 35], "600 K": [0.041, 0.41, 4.0, 34], "900 K": [0.038, 0.38, 3.8, 33]}, "conductivity_over_relaxation_time_by_axis_1e18_per_ohm_m_s": {"best conducting": {"300 K": [0.059, 0.57, 5.0, 39], "600 K": [0.049, 0.49, 4.6, 39], "900 K": [0.044, 0.44, 4.3, 37]}, "second": {"300 K": [0.041, 0.41, 4.1, 34], "600 K": [0.04, 0.39, 3.9, 34], "900 K": [0.037, 0.37, 3.7, 33]}, "third": {"300 K": [0.035, 0.36, 3.7, 31], "600 K": [0.035, 0.35, 3.5, 31], "900 K": [0.034, 0.34, 3.3, 29]}}, "fermi_level_below_the_valence_band_top_eV": {"300 K": [-0.07, -0.01, 0.08, 0.3], "600 K": [-0.21, -0.09, 0.04, 0.28], "900 K": [-0.38, -0.2, -0.01, 0.26]}, "conductivity_mass_in_electron_masses": {"300 K": [0.62, 0.63, 0.66, 0.81], "600 K": [0.68, 0.68, 0.7, 0.82], "900 K": [0.73, 0.73, 0.75, 0.85]}, "seebeck_mass_in_electron_masses": {"300 K": [0.95, 0.98, 1.1, 1.5], "600 K": [1.1, 1.1, 1.2, 1.5], "900 K": [1.2, 1.2, 1.3, 1.5]}, "highest_power_factor_over_relaxation_time_1e10_W_per_m_K2_s": {"300 K": 7.2, "600 K": 24, "900 K": 47}, "doping_at_that_power_factor_per_cm3": {"300 K": 1e+20, "600 K": 1e+21, "900 K": 1e+21}, "seebeck_coefficient_at_that_power_factor_microvolt_per_K": {"300 K": 122, "600 K": 84, "900 K": 119}, "with_a_coefficient_of_at_least_100_microvolt_per_K": {"highest_power_factor_over_relaxation_time_1e10_W_per_m_K2_s": {"600 K": 24}, "doping_at_that_power_factor_per_cm3": {"600 K": 7e+20}, "seebeck_coefficient_at_that_power_factor_microvolt_per_K": {"600 K": 101}}, "gap_of_these_bands_eV": 3.4}, "structure": {"cell": {"a": 6.517, "b": 11.322, "c": 6.505, "beta": 109.1}, "sites": [["Zn", "4a", 0, 0.0863, 0], ["Be", "4a", -0.0002, 0.4167, 0.0014], ["Be", "4a", 0.002, 0.2543, 0.502], ["Se", "4a", 0.1047, 0.4183, 0.3682], ["Se", "4a", 0.1349, 0.2621, 0.8701], ["Se", "4a", 0.1394, 0.0951, 0.3934]], "relaxed_in": "r²SCAN", "starting_structure": "a calculated one from the Alexandria database"}, "ground_state": {"method": "r²SCAN", "program": "dft", "energy_above_hull_meV_per_atom": 14, "magnetic_order": "none"}, "notes_on_the_results": {"notes": ["The bands are r²SCAN's, corrected by a fit to HSE06's own levels at 40 k-points. Near the edges the fit misses a point that is left out of it by about 3 meV, on average.", "The bands have a gap of 3.40 eV, against a gap of 3.00 eV in r²SCAN with spin–orbit coupling.", "Within 0.3 eV of their top, the valence bands have maxima at Γ (one valley) and at Γ (one valley, 0.03 eV lower).", "The highest power factor is sought among the dopings of 10¹⁷ to 10²¹ per cm³ that give the coefficient the carriers' own sign, and leave the Fermi level within 0.5 eV of the gap. At 600 and 900 K it is still rising at one of those limits. At 600 K its coefficient is under 100 μV/K in size, so the carriers' own conduction of heat would leave a poor thermoelectric."], "on_the_method": {"known_error": "In our only tests with gaps over 1 eV in r²SCAN, on three oxides and TiCoSb, whose gaps reach 2.2 eV, it fell short of all 14 measured coefficients, typically by a third."}}, "run_times": {"this_property": ["r²SCAN+SOC single point with band energies, 10 runs (12 atoms, 36 k-points): from 18 s (bands at 5 k-points) to 57 s (bands at 87 k-points) on 16 vCPUs (AMD EPYC), summing to 7.1 min.", "Gaussian-process model of a hybrid's correction to the bands, 3 runs: 2 s each on 4 vCPUs (AMD EPYC), summing to 6 s.", "HSE06+SOC single point with band energies, 3 runs (12 atoms, 3×3×3 k-mesh, light settings): from 4.1 min (bands at 9 k-points) to 5.4 min (bands at 12 k-points) on 16 vCPUs (AMD EPYC), summing to 14 min.", "BoltzTraP2, band interpolation and Boltzmann transport (12 atoms, 16 bands, 537 irreducible k-points): 6 s on 4 vCPUs (AMD EPYC).", "BoltzTraP2, band interpolation and search for valleys (12 atoms, 16 bands, 537 irreducible k-points): 4 s on 4 vCPUs (AMD EPYC).", "Together these used 5.5 vCPU-hours."]}}